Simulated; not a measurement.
{"formula": "Fe3CoNi2", "space_group": "Cmmm", "property": "magnetic ground state among collinear orders", "method": {"name": "r²SCAN", "program": "dft", "known_error": "On metals of V to Ni other than oxides and halides in our tests, it told rightly whether a magnet has a net moment or is an antiferromagnet in 82 of 96, made strong magnets' net moments 14% too large on average, and gave moments to 13 of 22 that have no magnetic order. Its competing phases and elements may have used any of our builds. Put on one zero, their energies agreed within 0.13 meV per atom in nine of ten, but about one magnetic run in fifty ended in another state."}, "notes": ["The moments are spins alone, and a site's is that within a sphere whose radius is about 0.4 of its atom's shortest bond.", "A label such as Fe1 counts that element's sites, in the structure's order.", "Moments that are too large can reverse the polarisation's sign, as they do in iron.", "r²SCAN puts the magnetic metals Cr, Fe and Co too low in energy beside many of their compounds, so one that has been made can seem unstable, most of all where that element is among its competing phases.", "In our tests r²SCAN made most magnetic metals' net moments too large, a few by over half. A weak moment can be several times too large, and even a large one may not be real."], "caution": "Some of these results are doubtful; see the notes after them.", "structure": {"cell": {"a": 3.74, "b": 11.223, "c": 6.499}, "sites": [["Fe", "4k", 0, 0, 0.2483], ["Fe", "8n", 0, 0.3323, 0.2433], ["Co", "4i", 0, 0.1636, 0], ["Ni", "2b", 0.5, 0, 0], ["Ni", "2c", 0.5, 0, 0.5], ["Ni", "4j", 0, 0.1676, 0.5]], "relaxed_in": "r²SCAN", "starting_structure": "a calculated one from the Alexandria database"}, "values": {"magnetic_order": "ferromagnetic", "kind_of_order_is_decided_in_this_method": true, "net_moment_μB_per_formula_unit": 12.08, "magnetisation_T": 2.06, "site_moments_μB": {"Fe1": 3.04, "Fe2": 3.04, "Co": 1.85, "Ni1": 0.81, "Ni2": 0.88, "Ni3": 0.84}, "spin_polarisation_at_fermi_level_percent": -64, "list_of_orders": [{"order": "parallel spins", "energy_meV_per_magnetic_atom": 0}, {"order": "spins opposed in none of the Co–Fe1 pairs at 2.44 Å, none of the Co–Fe2 pairs at 2.46 Å, none of the Fe2–Fe2 pairs at 2.62 Å and all of the Fe1–Fe1 pairs at 3.29 Å", "energy_meV_per_magnetic_atom": 55}, {"order": "spins opposed in none of the Co–Fe1 pairs at 2.44 Å, 1/3 of the Co–Fe2 pairs at 2.46 Å, all of the Fe2–Fe2 pairs at 2.62 Å and none of the Fe1–Fe1 pairs at 3.29 Å", "energy_meV_per_magnetic_atom": 119}, {"order": "spins opposed in all of the Co–Fe1 pairs at 2.44 Å, none of the Co–Fe2 pairs at 2.46 Å, none of the Fe2–Fe2 pairs at 2.62 Å and none of the Fe1–Fe1 pairs at 3.29 Å", "energy_meV_per_magnetic_atom": 168}]}, "ground_state": {"method": "r²SCAN", "program": "dft", "energy_above_hull_meV_per_atom": 78}, "notes_on_the_results": {"notes": ["By their coarse meshes of k-points, the list's energies can be several meV off.", "The polarisation is averaged over about 0.1 eV, and is negative since it favours the minority spin.", "This is the lowest state found from 36 collinear starts. The list's distances and energies, per Fe or Co or Ni atom, are from rougher runs with fewer k-points, on the structure relaxed from parallel spins. With the two compared states relaxed and with the full k-points, the best other state lies 55 meV per Fe or Co or Ni atom higher. The list leaves out further states, from +142 up."]}}